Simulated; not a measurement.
{"formula": "ScMnSb2", "space_group": "P4/nmm", "property": "relaxed structure and formation energy", "method": {"name": "r²SCAN", "program": "dft", "known_error": "On magnetic metals in our tests, it missed measured formation enthalpies by 0.08 eV per atom and volumes by 2% on average. Its competing phases and elements may have used any of our builds. Put on one zero, their energies agreed within 0.13 meV per atom in nine of ten, but about one magnetic run in fifty ended in another state."}, "notes": ["A learned potential took the relaxation's first steps, and DFT finished it. No distortion of lower symmetry was looked for, except any that an order of spins or orbitals brings, so the crystal may be unstable against one.", "The values with spin–orbit coupling rest on a further run, with no atom moved and the spins started along c. All the others leave it out.", "The hull is built from a list of measured and predicted phases of these elements, in the same method. Most of those were relaxed by a learned potential and then loosely by DFT, which in a few left the potential's cell as it was.", "In our tests the cohesive energies of 22 transition metals missed by 0.4 eV per atom on average, and a compound carries its elements' errors in proportion.", "The states at the Fermi level are averaged over about 0.1 eV.", "A label such as Sb1 counts that element's sites, in the structure's order.", "Our list of phases has no other structure of this formula, so none was compared.", "r²SCAN can give a metal moments that are too large, or that the real one lacks, and can choose the wrong order."], "caution": "Some of these results are doubtful; see the notes after them.", "values": {"formation_energy_eV_per_atom": -0.559, "energy_above_hull_meV_per_atom": 119, "cohesive_energy_eV_per_atom": 3.65, "band_gap_eV": 0.0, "states_at_fermi_level_per_eV_per_atom": 0.24, "unenhanced_sommerfeld_coefficient_mJ_per_K2_per_mol_of_atoms": 0.57, "density_g_per_cm3": 6.37, "volume_Å3_per_atom": 22.39, "magnetic_order": "antiferromagnetic", "kind_of_order_is_decided_in_this_method": false, "net_moment_μB_per_formula_unit": 0.0, "formation_energy_with_spin_orbit_eV_per_atom": -0.558, "band_gap_with_spin_orbit_eV": 0.0, "states_at_fermi_level_with_spin_orbit_per_eV_per_atom": 0.26, "dimensions_of_bonding": 3, "is_polar": false, "nearest_neighbours_Å": {"Mn–Sb": 2.8, "Sb–Sb": 2.96, "Sc–Sb": 3.11}, "neighbours": {"Sc": "8 Sb at 3.11 Å and 4 Mn at 3.50 Å [distorted cuboctahedron]", "Mn": "4 Sb at 2.80 Å, 4 Mn at 2.96 Å and 4 Sc at 3.50 Å [distorted cuboctahedron]", "Sb1": "4 Sb at 2.96 Å and 4 Sc at 3.11 Å", "Sb2": "4 Mn at 2.80 Å and 4 Sc at 3.11 Å"}, "lowest_mixture_of_other_formulas": [{"formula": "MnSb", "space_group": "P6_3/mmc", "share_of_atoms": 0.5, "formation_energy_eV_per_atom": -0.235, "structure_is_from": "the Materials Project"}, {"formula": "ScSb", "space_group": "Fm-3m", "share_of_atoms": 0.5, "formation_energy_eV_per_atom": -1.121, "structure_is_from": "the Materials Project"}], "energy_above_that_mixture_meV_per_atom": 119}, "structure": {"origin_choice": 2, "cell": {"a": 4.19, "c": 10.203}, "sites": [["Sc", "2c", 0.25, 0.25, 0.2742], ["Mn", "2a", 0.75, 0.25, 0], ["Sb", "2b", 0.75, 0.25, 0.5], ["Sb", "2c", 0.25, 0.25, 0.8181]], "relaxed_in": "r²SCAN", "before_relaxation": {"source": "a calculated one from the Alexandria database", "space_group": "P4/nmm", "origin_choice": 2, "cell": {"a": 4.215, "c": 9.808}, "sites": [["Sc", "2c", 0.25, 0.25, 0.2647], ["Mn", "2a", 0.75, 0.25, 0], ["Sb", "2b", 0.75, 0.25, 0.5], ["Sb", "2c", 0.25, 0.25, 0.8234]]}}, "notes_on_the_results": {"notes": ["The formation energy is relative to hcp Sc (ferromagnetic in r²SCAN, unlike the real metal; the moments lower that metal by about 40 meV per Sc atom), antiferromagnetic δ-Mn (lower in r²SCAN than its usual form) and rhombohedral Sb.", "The magnetic order is undecided, since the lowest states are too close to rank with confidence.", "It has no gap, as the valence and conduction bands overlap, by at least 0.64 eV.", "With spin–orbit coupling it has no gap, as the valence and conduction bands overlap by at least 0.59 eV. Without it there is none, as they overlap by at least 0.64 eV. The two overlaps come from different k-points, so a change in them needn't all be the coupling's."]}, "run_times": {"relaxation_and_ground_state": ["The learned potential PET-OMat, first guess at the structure, which DFT may not use (8 atoms): 14 s on 4 vCPUs (AMD EPYC).", "r²SCAN single point, 6 runs (8 atoms, spin-polarised): from 15 s (64 k-points) to 49 s (576 k-points) on 4 vCPUs (Intel Xeon), summing to 3.0 min.", "r²SCAN single point, 10 runs (spin-polarised): from 7 s (16 atoms, 128 k-points, light settings) to 58 s (16 atoms, 288 k-points) on 16 vCPUs, summing to 4.4 min.", "r²SCAN relaxation, 3 runs (spin-polarised): from 8 s (8 atoms, 256 k-points, 6 steps) to 79 s (16 atoms, 288 k-points, 5 steps) on 16 vCPUs, summing to 1.8 min.", "r²SCAN single point with band energies, 4 runs (16 atoms, 288 k-points, spin-polarised): from 13 s (bands at 10 k-points) to 94 s (bands at 240 k-points) on 16 vCPUs, summing to 3.1 min.", "r²SCAN single point with density of states (16 atoms, 50 k-points, 400-point k-mesh for the density of states, spin-polarised): 38 s on 16 vCPUs (Intel Xeon).", "r²SCAN+SOC single point with density of states (16 atoms, 50 k-points, 400-point k-mesh for the density of states): 2.0 min on 16 vCPUs (Intel Xeon).", "r²SCAN+SOC single point with band energies (16 atoms, 50 k-points, bands at 13 k-points): 50 s on 16 vCPUs (Intel Xeon).", "Together these used 3.6 vCPU-hours."]}}